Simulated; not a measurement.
{"formula": "C4H8ClNO2S", "space_group": "P2_1/c", "property": "refractive index and optical absorption", "method": {"name": "r²SCAN+rVV10 by independent particles, moved to HSE06's gap, without excitons, local fields, phonons or spin–orbit coupling", "program": "dft", "known_error": "In our tests on three crystals of molecules or rare-gas atoms the refractive index was 6 to 9% too high, partly because their relaxed cells are denser than the measured ones."}, "notes": ["Local fields, which are strong in a molecule or a molecular ion, would lower the index most along its bonds, and can halve the birefringence, though they hardly changed a carbonate's.", "The onsets rest on HSE06's gap, which is too narrow in such crystals, and leave out excitons, which lower a real edge and so take back much of that error, or reverse it. In our two tests, that gap lay 0.3 and 0.4 eV above the measured edge of absorption.", "The remaining notes are on the crystal's structure and ground state.", "In a crystal of molecules, the gap in r²SCAN+rVV10 was typically 35 to 45% narrower than by G₀W₀ in our tests."], "values": {"refractive_index_at_long_wavelengths": 1.75, "electronic_permittivity": 3.05, "refractive_index_at_589_nm": 1.79, "refractive_index_at_589_nm_by_polarisation": {"along b": 1.69, "at 44° from a": 1.71, "at 45° from c": 1.94}, "birefringence_at_long_wavelengths": 0.218, "birefringence_at_589_nm": 0.253, "abbe_number": 26, "onset_of_direct_absorption_at_1_per_μm_eV": 4.57, "onset_above_band_gap_eV": 0.01, "onset_of_direct_absorption_at_10_per_μm_eV": 4.64, "direct_absorption_at_589_nm_per_μm": 0, "efficiency_of_an_ideal_solar_cell_0.5_μm_thick_by_direct_absorption_percent": 0.0}, "structure": {"cell": {"a": 5.912, "b": 7.968, "c": 14.754, "beta": 90.89}, "sites": [["C", "4e", 0.0296, 0.2185, 0.4857], ["C", "4e", 0.107, 0.6694, 0.4648], ["C", "4e", 0.1313, 0.5337, 0.3151], ["C", "4e", 0.2149, 0.1718, 0.5354], ["H", "4e", 0.0105, 0.6743, 0.0817], ["H", "4e", 0.0155, 0.5142, 0.258], ["H", "4e", 0.179, 0.0868, 0.8447], ["H", "4e", 0.2831, 0.5988, 0.2932], ["H", "4e", 0.3479, 0.0878, 0.5153], ["H", "4e", 0.3436, 0.6354, 0.5529], ["H", "4e", 0.3828, 0.6424, 0.7028], ["H", "4e", 0.4672, 0.6919, 0.1544], ["O", "4e", 0.2981, 0.5997, 0.4881], ["O", "4e", 0.3772, 0.7054, 0.6456], ["N", "4e", 0.0176, 0.634, 0.3831], ["S", "4e", 0.2268, 0.2388, 0.1395], ["Cl", "4e", 0.3628, 0.5372, 0.834]], "relaxed_in": "r²SCAN+rVV10", "starting_structure": "a measured one from the Crystallography Open Database"}, "ground_state": {"method": "r²SCAN+rVV10", "program": "dft", "energy_above_hull_meV_per_atom": 199, "magnetic_order": "none"}, "notes_on_the_results": {"notes": ["Every transition is moved up by 0.86 eV, which makes the least direct gap 4.57 eV, as in HSE06. That is also its band gap, to within 0.02 eV.", "The transition across r²SCAN+rVV10's least direct gap, at Γ, is weak: its Kane energy 2|p|²/m is 0.80 eV, as a mean over polarisations. That is summed over the 3 transitions within about 0.03 eV of the lowest. The first transition at that point whose mean Kane energy is 1 eV or more lies 0.45 eV higher. But absorption is strong just above that gap, so the transition across the least direct gap doesn't describe the edge.", "Some polarisation reaches 1 per μm at 4.57 eV, and at 4.68 eV all of them do, a spread of 0.11 eV. The first polarisation lies at 29° from c and the last at 34° from a, 84° apart.", "Up to 12 eV, the mean ε₂, smoothed by 0.1 eV, has 5 peaks, of which the lowest in energy and the most prominent are 3.8 at 5.0 eV, 3.1 at 6.0 eV, 3.1 at 8.4 eV and 3.7 at 11.7 eV."]}, "run_times": {"this_property": ["HSE06 single point with band energies (68 atoms, 8 k-points, bands at 5 k-points): 18 s on 16 vCPUs (AMD EPYC).", "r²SCAN+rVV10 single point with independent-particle optics (68 atoms, 24 k-points, 12-point k-mesh for the optics, 275 bands, k·p interpolation between the k-points): 38 s on 16 vCPUs (AMD EPYC).", "r²SCAN+rVV10 single point with independent-particle optics (68 atoms, 24 k-points, 1 k-point for the optics, 104 empty bands): 68 s on 16 vCPUs (Intel Xeon).", "Together these used 33 vCPU-minutes."]}}